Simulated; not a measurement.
{"formula": "ScMnRh2", "space_group": "P4/mmm", "property": "optical response and colour of a metal", "method": {"name": "r²SCAN", "program": "dft", "known_error": "In our tests on 21 metals, its reflectance near 633 nm missed the measured one by 4 percentage points in the median, but by 19 to 28 in copper, TiN and AuAl₂, and in an earlier test by 38 in VN."}, "notes": ["The spectrum is that of independent particles, without local fields or spin–orbit coupling. The free electrons' damping isn't calculated, but taken as 0.1 eV. The transitions between bands are smeared by 0.1 eV, and their lifetimes, which would smooth peaks and dips, are left out.", "A reflectance is a flat surface's at normal incidence, and the colour is that of its mirror reflection in daylight. They and ε are means over polarisations. The film is free-standing and has that mean ε, and the sunlight is AM1.5G. The sphere is far smaller than the wavelength, and a value for a range is a mean over photon energy.", "These are the figures of the magnetic order that is given, and can change much with that order. The plasma energy and colour can be far off if the moments are false.", "The lowest plasmon is taken as the first energy at which ε₁ rises through zero with an ε₂ under 2, or under 5 if that zero is sharp. The strongest peak of energy loss can lie far higher. Over 8 eV ε₁ often grazes zero, so the plasmon can be many eV wide, and another zero could have counted. Its energy hasn't been tested against measurement.", "The remaining notes are on the crystal's structure and ground state.", "A non-collinear magnetic order, of which none was calculated, may be lower.", "r²SCAN can give a metal moments that are too large, or that the real one lacks, and can choose the wrong order."], "caution": "The crystal's structure or ground state is in some doubt; see the notes after the results.", "values": {"unscreened_plasma_energy_of_free_electrons_eV": 4.92, "polarisation_of_plasmon_and_onset": "none, as they are those of the mean ε", "lowest_plasmon_eV": 10.0, "interband_onset_eV": null, "reflectance_percent": {"450 nm": 44, "550 nm": 48, "633 nm": 52, "650 nm": 54}, "permittivity_at_633_nm": {"ε1": -1.6, "ε2": 16}, "interband_ε2": {"0.5 eV": 28, "0.75 eV": 38, "1 eV": 38, "1.25 eV": 27, "1.5 eV": 22, "2 eV": 16, "3 eV": 12, "5 eV": 12}, "plasmonic_quality_−ε1/ε2_at_633_nm": 0.1, "colour_CIELAB": {"L*": 75, "a*": 3, "b*": 4, "C*": 5}, "sunlight_absorbed_by_an_opaque_piece_percent": 44, "daylight_through_a_10_nm_film_percent": 31, "width_of_hyperbolic_range_eV": 0.0, "absorption_of_a_small_sphere_in_water_um2_per_um3": {"400 to 700 nm": 16, "700 to 1350 nm": 5.6}, "mean_interband_ε2_from_800_to_2500_nm": 32}, "structure": {"cell": {"a": 3.147, "c": 6.172}, "sites": [["Sc", "1a", 0, 0, 0], ["Mn", "1b", 0, 0, 0.5], ["Rh", "2h", 0.5, 0.5, 0.2583]], "relaxed_in": "r²SCAN", "starting_structure": "a calculated one from the Alexandria database"}, "ground_state": {"method": "r²SCAN", "program": "dft", "energy_above_hull_meV_per_atom": 43, "magnetic_order": "ferromagnetic", "kind_of_order_is_decided_in_this_method": false}, "notes_on_the_results": {"notes": ["The mean ε₁ first rises through zero at 2.20 eV, but with an ε₂ of 15 that is too damped to count as a plasmon. The lowest zero that is sharp, or has little loss, is the plasmon at 10.00 eV.", "Up to 8 eV, the mean ε₂ of the transitions between bands has local peaks of 39 at 0.9 eV and 18 at 4.4 eV. It is already over 1 at 0.3 eV, the lowest energy that is looked at, so no onset is given. A clear window, in which it stays under 1 just above the plasmon, is looked for only where the plasmon lies under 5 eV.", "The absorption of a small sphere of it in water has no strong, clear peak between 0.5 and 5 eV, but rises to 43 μm² per μm³ by 5 eV. The sphere's plasmon needs ε₁ near −3.5 and a small ε₂.", "From 2.13 eV to 2.43 eV, ε₁ is negative for one polarisation and positive for another. But to count as hyperbolic it has to be larger in size than ε₂ in both, and no such range is 0.05 eV wide. Within that stretch it comes nearest at 2.26 eV, where ε is 0.89 + 13i across c and −1.0 + 15i along c.", "The remaining notes are on the crystal's structure and ground state.", "The crystal lies 43 meV per atom above another structure of this formula, one from OQMD in space group P4/mmm too but with its atoms arranged differently.", "The magnetic order is undecided, since the lowest states are too close to rank with confidence."]}, "run_times": {"this_property": ["r²SCAN single point with independent-particle optics (4 atoms, 3,456 k-points, 73 bands, k·p interpolation between the k-points, spin-polarised): 3.2 min on 4 vCPUs (Intel Xeon)."]}}